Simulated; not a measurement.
{"formula": "Ag6VF12", "space_group": "R-3", "property": "surface energy and band edges", "of": {"face": "(1 1 -2 0)", "termination": "Ag, with F at 0.10 Å and AgF at 0.87 Å beneath it as cut"}, "method": {"name": "r²SCAN on a slab", "program": "dft", "known_error": "Magnets with a gap are untested, and on ten faces of other crystals ionisation energies were on average 0.8 eV too low in r²SCAN and 0.4 eV off in HSE06, and up to 1.7 and 1.1 too low."}, "notes": ["Those differ slightly, which adds to the error of any difference between the runs, and can by itself fail a check.", "The slab was started in the crystal's magnetic order, and no other was tried at the face.", "The band edges given are the crystal's own.", "The surface stress is rough: in our test on one face of a metal, it went from 0.8 to 1.9 N/m with the mesh and the thickness.", "The moments are sizes, for each element's outermost atoms, however deep those lie. Each is within a sphere whose radius is about 0.4 of its atom's shortest bond, so a change in that bond at the face changes the value by that alone.", "The slab's atoms weren't shaken in DFT, so any distortion that orders the orbitals at the face may have been missed. In our tests with a U on six faces whose ions have a choice of orbitals, shaking lowered two surface energies, by 12 and 23%.", "The slab is bare and stoichiometric. A learned potential (PET-OMat) chose its cut and starting positions, from which r²SCAN relaxed it, with its middle held. A reconstruction may have been missed.", "The remaining notes are on the crystal's structure and ground state.", "r²SCAN can choose the wrong magnetic order, or give one to a crystal that really has none."], "caution": "Some of these results are doubtful; see the notes after them.", "values": {"surface_energy_J_per_m2": 0.3, "ionisation_energy_eV": 6.27, "electron_affinity_eV": 6.13, "work_function_eV": 6.19, "gap_at_face_eV": 0.0, "tensile_surface_stress_averaged_over_directions_N_per_m": -0.1, "outer_atoms_move_out_from_slab_middle_A": {"Ag": -1.25}, "moment_within_spheres_of_topmost_atoms_μB": {"V": 0.63}, "their_moment_within_spheres_in_the_crystal_μB": {"V": 0.44}}, "structure": {"cell": {"a": 10.059, "c": 9.726}, "sites": [["Ag", "18f", 0.0363, 0.2471, 0.6485], ["V", "3a", 0, 0, 0], ["F", "18f", 0.0169, 0.2276, 0.3947], ["F", "18f", 0.0501, 0.1683, 0.8949]], "relaxed_in": "r²SCAN", "starting_structure": "a calculated one from the Alexandria database", "slab": {"atoms": 152, "thickness_A": 20.1, "surface_cell": {"a": 8.7, "b": 13.3, "gamma": 102.7}}}, "ground_state": {"method": "r²SCAN", "program": "dft", "energy_above_hull_meV_per_atom": 17, "magnetic_order": "antiferromagnetic"}, "notes_on_the_results": {"notes": ["Relaxing moves Ag atoms by up to 1.3 Å, so the values are of a face that has rearranged, and may no longer end as it was cut.", "The slab has next to no gap. That may be because its faces have states of their own, but also because its d or f electrons have filled other orbitals than in the crystal, so all its values are doubtful.", "HSE06 finds no gap in the crystal.", "The cut breaks 7.1 Ag–F (2.18 Å) bonds per nm², besides 14.2 Ag–F (2.77 to 2.78 Å) contacts, for the two new faces together.", "The remaining notes are on the crystal's structure and ground state.", "Without a U, the gap in r²SCAN of a compound with moments on an open d shell can be several times too narrow."]}, "run_times": {"this_property": ["The learned potential PET-OMat, first guess at the structure, which DFT may not use (38 atoms): 10 s on 4 vCPUs (AMD EPYC).", "The learned potential PET-OMat, screening and relaxations of candidate slabs, 5 runs: from 13 s (at most 96 atoms) to 12 min (at most 180 atoms, 9 faces) on 16 vCPUs, summing to 23 min.", "r²SCAN relaxation in a fixed cell, 8 runs (spin-polarised, cell with vacuum): from 76 s (76 atoms, 9 k-points, 5 steps) to 14 min (152 atoms, 15 k-points, 6 steps) on 16 vCPUs (AMD EPYC), summing to 38 min.", "r²SCAN single point, 10 runs (spin-polarised): from 13 s (38 atoms, 54 k-points) to 27 min (152 atoms, 35 k-points, cell with vacuum) on 16 vCPUs (AMD EPYC), summing to 47 min.", "r²SCAN single point with band energies, 5 runs (spin-polarised): from 8 s (38 atoms, 3×3×3 k-mesh, bands at 1 k-point) to 28 min (152 atoms, 35 k-points, bands at 17 k-points, cell with vacuum) on 16 vCPUs (AMD EPYC), summing to 42 min.", "HSE06 single point with band energies, 2 runs (38 atoms, 3×3×3 k-mesh, spin-polarised): 21 min (bands at 3 k-points) and 2.2 h (bands at 14 k-points) on 32 vCPUs.", "PBEsol+U single point (38 atoms, 9 k-points, spin-polarised): 26 s on 4 vCPUs (AMD EPYC).", "PBEsol+U search for the lowest filling of the orbitals (38 atoms, 9 k-points, spin-polarised, light settings): 4.5 min on 16 vCPUs (AMD EPYC).", "PBEsol+U single point (38 atoms, 9 k-points, spin-polarised): 23 s on 4 vCPUs (AMD EPYC).", "HSE06 single point with band energies, 2 runs (38 atoms, 3×3×3 k-mesh, spin-polarised): 2.9 min (bands at 3 k-points) and 4.5 min (bands at 15 k-points) on 32 vCPUs (AMD EPYC).", "Together these used 127 vCPU-hours.", "These runs were for 3 cuts of its faces together."]}}